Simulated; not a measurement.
{"formula": "K4AmP2S8", "space_group": "Ibam", "property": "orbital make-up of the electronic states", "method": {"name": "r²SCAN+rVV10, with Löwdin's projections of the states", "program": "our DFT code", "known_error": "In our tests on 61 crystals, our DFT code and VASP agreed within 0.05 eV on a centre and 1 point on a share nine times in ten, but another choice of orbitals often changes a share by 10 to 60% of itself, and typically moves a centre by 0.1 eV, or by 0.3 for an early metal's d and 0.7 for a metal's p."}, "notes": ["Our DFT code projects the states on free atoms' orbitals, made orthogonal by Löwdin's method, and our own script averages over energy, so counts and shares are approximate.", "A shell's centre is the mean energy of the middle 80% of its filled states, over all its element's atoms, and its marks are the means around their 10% and 90% points. Its count includes its share of the bonds, so a formally empty shell has one too.", "Energies are from the valence-band top, and states are counted down to −12 eV, or −17 for K 3p, Am 6d, P 3p and S 3p. A shell may have gaps between its marks, so its centre is a mean and needn't be a level. Weight in a distant band can pull a mark far out, and the centre too.", "In reality the 5f states of Am are much changed by spin–orbit coupling and by correlation, which are left out, so their figures are only a rough guide.", "The shares of the highest filled and the lowest empty state are means over any states that are degenerate with them. Those within 0.3 eV can differ, since a flatter band nearby can outweigh that state.", "The d shell of Am is wide enough to take in part of the neighbours' states, so its weight in the filled states can be too high.", "The remaining notes are on the crystal's structure and ground state.", "Nearly all the compounds of Am from which the hull is built are copies of like elements' compounds, so a missing competing phase is likelier than usual.", "A partly filled 5f shell has several states in r²SCAN, and a calculation can end in one that is up to 0.1 eV per atom above the lowest, with another gap and another ranking of the magnetic orders. In our tests against measurement, r²SCAN bound trivalent americium too weakly, by about 0.8 eV for each Am atom, and tetravalent by 0.4. So it can make americium divalent where it really isn't.", "The ground state's moments on americium are the spins alone, without the orbital moments that spin–orbit coupling brings. In trivalent americium, the usual kind, the orbital moment cancels the spin, so americium may really have no moment.", "r²SCAN puts the filled 5f levels of americium too high and the empty ones too low, so the real gap may be much wider than r²SCAN's.", "With spin–orbit coupling a gap in r²SCAN+rVV10 is usually too narrow, so it needn't be nearer the real one than the gap without.", "r²SCAN+rVV10 can choose the wrong magnetic order, or give one to a crystal that really has none."], "caution": "Some of these results are doubtful; see the notes after them.", "values": {"filled_shells": {"K 3p": {"electrons_per_atom": 6.0, "centre_eV": -15.35, "lower_mark_eV": -15.6, "upper_mark_eV": -15.0}, "Am 6d": {"electrons_per_atom": 1.5, "centre_eV": null, "lower_mark_eV": null, "upper_mark_eV": -2.5}, "Am 5f": {"electrons_per_atom": 6.9, "centre_eV": -0.16, "lower_mark_eV": -0.4, "upper_mark_eV": 0.0}, "P 3p": {"electrons_per_atom": 2.8, "centre_eV": null, "lower_mark_eV": null, "upper_mark_eV": -6.6}, "S 3p": {"electrons_per_atom": 4.7, "centre_eV": -4.18, "lower_mark_eV": -7.3, "upper_mark_eV": -2.7}}, "shares_within_0.3_eV_of_the_valence_band_top_percent": {"Am 5f": 95, "S 3p": 3, "Am 6d": 1, "the rest": 1}, "shares_within_0.3_eV_of_the_conduction_band_bottom_percent": {"S 3p": 37, "Am 6d": 14, "P 3p": 3, "Am 5f": 3, "the rest": 42}, "shares_of_the_highest_filled_state_percent": {"Am 5f": 88, "S 3p": 7, "Am 6d": 3, "the rest": 2}, "shares_of_the_lowest_empty_state_percent": {"S 3p": 38, "Am 6d": 10, "Am 5f": 3, "P 3p": 2, "the rest": 47}}, "structure": {"cell": {"a": 8.698, "b": 17.976, "c": 9.669}, "sites": [["K", "8g", 0, 0.2416, 0.25], ["K", "8j", 0.1209, 0.4174, 0], ["Am", "4a", 0, 0, 0.25], ["P", "8j", 0.203, 0.1291, 0], ["S", "8j", 0.0285, 0.8958, 0], ["S", "8j", 0.2451, 0.2403, 0], ["S", "16k", 0.2046, 0.4198, 0.3284]], "relaxed_in": "r²SCAN+rVV10", "starting_structure": "a guess, made by putting other elements into another crystal's structure, with its cell estimated from like compounds, by learned potentials and a fit to DFT's volumes"}, "ground_state": {"method": "r²SCAN+rVV10", "program": "our DFT code", "energy_above_hull_meV_per_atom": 28, "magnetic_order": "antiferromagnetic", "kind_of_order_is_decided_in_this_method": false}, "notes_on_the_results": {"notes": ["Part of Am 6d lies far down, among the s bands, which pull its lower mark down to −14.7 eV, and can pull its centre too, which comes out at −5.86 eV, so neither is given as a value.", "Part of P 3p lies far down, among the s bands, which pull its lower mark down to −14.7 eV, and can pull its centre too, which comes out at −9.62 eV, so neither is given as a value.", "The highest energy at which K 3p holds most of the states is −15.10 eV, and the next band begins 0.35 eV above that.", "The rest of the states lies in shells that aren't named, such as most elements' outer s, or in no orbital, as between the atoms. At the conduction-band bottom it is so large that the named shells are a poor description. Most metals' empty p shells aren't projected on, so their neighbours' counts and shares take in part of that weight.", "The remaining notes are on the crystal's structure and ground state.", "The magnetic order is undecided, since the lowest states are too close to rank with confidence.", "The gap depends on the order: in r²SCAN+rVV10 and on the same k-points, another state, with a net moment of 7.0 μB per formula unit, has a gap that is 0.13 eV narrower."]}, "run_times": {"this_property": ["Our DFT code, r²SCAN+rVV10 single point with density of states (30 atoms, 4×4×4 k-mesh, 7×7×7 k-mesh for the density of states, spin-polarised): 8.1 min on 16 vCPUs (Intel Xeon)."]}}